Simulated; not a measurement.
{"formula": "KRaGdWO6", "space_group": "F-43m", "property": "barrier to an ion's migration", "of": {"ion": "O", "charge": -2, "mechanism": "interstitial", "path": "the easiest"}, "method": {"name": "HSE06 in a supercell, on paths from nudged elastic bands in the learned potential PET-MAD", "program": "The DFT code, with UPET 0.3.1 and ASE 3.30 for the paths", "known_error": "In our tests on 21 barriers of charged defects in insulators, nearly all of them vacancies, HSE06 missed the measured one by 0.16 eV on average and was too low in 17, where r²SCAN missed by 0.13 eV; none of those tests was on a magnet."}, "notes": ["The barrier is the least energy, above the lowest form of one isolated interstitial, at which the hops that were found join into an endless path. The energy to make the interstitial, its binding to other defects, and zero-point motion are left out.", "The potential's own figures and the hops' lengths come from structures that the learned potential PET-MAD relaxed and DFT didn't. The potential was trained on r²SCAN, and has no notion of charge.", "HSE06 samples the supercell's whole zone with one special k-point.", "The search follows a limited number of forms and hops, and can miss a lower path.", "Fixed settings of the search for hops, unless a run says otherwise: BFGS relaxes the defect's forms to 0.015 eV/Å or for 150 steps, whichever comes first. Each hop is first relaxed halfway along, in up to 5 of the roomiest ways past the atoms in between. Only hops that may bear on a barrier, and a few more, get a band, by one of those ways. Another way gets one only if its middle lies below that band's top, so a lower way can be missed. A band starts with 5 to 9 images between its ends, and has springs of 1 eV/Å² and the improved tangent. FIRE moves it to 0.3 eV/Å or for 25 steps, and then, with its top image climbing and looser limits for the others, to 0.04 eV/Å or for 80 steps. A band that passes a resting place is split there. A top image that hasn't settled is then moved on its own, by BFGS. A hop is given up if its ends relax to other places, if over 0.12 eV/Å is left on its top image, or if an atom jumps over 2.2 Å between images. In a larger cell BFGS relaxes each form and saddle to 0.01 eV/Å or for 110 steps, with a saddle kept from moving along its unstable mode, or along its band if none is found. It counts as lost there if its fastest atom's distance to one of its 4 nearest neighbours changes by over 0.3 Å. Any band still running 120 minutes into the search is stopped, and so is any relaxation at 180 minutes.", "Fixed settings of the denser bands in PET-MAD: up to 12 hops that still have no saddle, and may decide the easiest path or the barrier that was asked for, get such bands from two starts, and keep the lower. Those have 7 to 35 images between their ends, whatever number the run has set, and springs of 5 eV/Å². FIRE moves them whole for up to 250 steps, and only then do their top images climb, by BFGS. They are given up 220 minutes into the search, and in this potential the search's other two limits on time are 180 minutes longer than usual.", "Fixed settings of DFT's correction of a hop: it takes up to 10 quasi-Newton steps, which start from the potential's force constants and move no atom over 0.2 Å. They end once the next is predicted to change the energy by under 0.02 eV, or 0.06 after the last that is allowed, and that change is added. A saddle whose first forces reach 0.15 eV/Å (rms) is also tested by a step off it, if any step is left. HSE06 takes its own such steps after the semilocal functional's, from that one's geometry and force constants wherever it has settled the cell.", "The values leave out spin–orbit coupling.", "The remaining notes are on the crystal's structure and ground state.", "Nearly all the compounds of Ra from which the hull is built are copies of like elements' compounds, so a missing competing phase is likelier than usual.", "The gap in r²SCAN is typically 20 to 30% too narrow, by our tests.", "r²SCAN can choose the wrong magnetic order, or give one to a crystal that really has none."], "caution": "Some of these results are doubtful; see the notes after them.", "values": {"barrier_eV": 1.25, "hops_calculated_in_DFT": [{"between": "two like forms of the interstitial", "atoms_move_by_Å": [1.75, 1.03, 1.03], "saddle_above_the_lowest_form_eV": 1.25}, {"between": "two like forms of the interstitial", "atoms_move_by_Å": [2.12, 1.17, 1.03], "saddle_above_the_lowest_form_eV": 1.25}, {"between": "two like forms of the interstitial", "atoms_move_by_Å": [2.92, 1.03, 1.03], "saddle_above_the_lowest_form_eV": 1.59}], "neighbours_of_the_ion_that_moves_farthest": {"at_the_limiting_saddle": "1 Gd at 2.02 Å and 1 Ra at 2.39 Å", "nearest_other_atom_there": "K at 2.43 Å", "nearest_Gd_there_had_they_not_moved": "2.35 Å"}, "by_the_learned_potential_alone": {"barrier_without_size_correction_eV": null, "energies_along_the_limiting_hop_without_size_correction_eV": [0.02, 0.17, 0.67, 0.86, 0.81, 0.27, 0.02], "limiting_hop_bows_by_Å": 0.2}}, "structure": {"cell": {"a": 8.445}, "sites": [["K", "4a", 0, 0, 0], ["Ra", "4b", 0.5, 0.5, 0.5], ["Gd", "4c", 0.25, 0.25, 0.25], ["W", "4d", 0.75, 0.75, 0.75], ["O", "24g", 0.5215, 0.25, 0.25]], "relaxed_in": "r²SCAN", "starting_structure": "a guess, made by putting other elements into another crystal's structure, with its cell estimated from like compounds, by learned potentials and a fit to DFT's volumes"}, "ground_state": {"method": "r²SCAN", "program": "dft", "energy_above_hull_meV_per_atom": 0, "magnetic_order": "ferromagnetic", "kind_of_order_is_decided_in_this_method": false}, "notes_on_the_results": {"notes": ["The supercell has 80 atoms and repeats every 11.9 Å, with the crystal's lattice held. The interstitial is made by adding O²⁻, against a uniform background charge, so no polaron goes with it. The lattice is r²SCAN's, and HSE06's own could give another barrier. The potential has no notion of charge, so its own energies may be those of another charge.", "In PET-MAD the perfect supercell is slightly unstable: relaxed from small random shifts, its atoms end up to 0.19 Å from their sites, and its energy falls by 1.2 meV per atom, or 0.10 eV in all. The hops are those of the distorted supercell, with one of each kind standing for the rest.", "As the potential relaxes it in this supercell, without DFT, the interstitial is a pair of O atoms 2.18 Å apart, in place of one on a site of O.", "The path also needs 1 other kind of hop, with a lower saddle, which this calculation left to the potential. The path that was followed crosses the crystal in the ab plane. With other hops, which only the potential followed here and puts no higher than the limiting one, a path crosses the crystal in all three directions.", "The barrier isn't corrected for the strain between the defect and its periodic copies, which is often worth 0.1 eV. The potential's correction, from a cell of 320 atoms (16.9 Å), wasn't applied, since the potential misses HSE06's energy for a form or saddle here by over 0.2 eV. With the larger cell's energies, the potential's own barrier would go from 0.86 to 0.67 eV. No elastic band was run there, and its forms and saddles were only relaxed again, so one of them may have turned into another.", "For comparison, r²SCAN by the DFT code puts the limiting saddle 1.26 eV above the same form of the interstitial, in the same supercell, where HSE06 has 1.25.", "The supercell's net moment is 56.0 μB with the interstitial at rest, and 56.0 at the saddle. Each was started from one pattern of spins, and other states of the spins or orbitals, which weren't searched, could shift the barrier.", "PET-MAD learned from calculations without spin, so its routes and energies leave out the effect of any moments.", "Only PET-MAD knows all of this crystal's elements, and by itself it can be far off for such open shells: in our tests its volumes were often 5% from DFT's, and sometimes over 13%.", "On the interstitial as r²SCAN had relaxed it, HSE06 found forces of 0.24 eV/Å (rms), and took 2 steps, which moved atoms by up to 0.05 Å. On the saddle as r²SCAN had relaxed it, HSE06 found forces of 0.24 eV/Å (rms), and took 2 steps, which moved atoms by up to 0.07 Å.", "Of 8 candidate hops, the potential has a finished band for 6. With no correction for the cell's size, it has the limiting hop's top at 0.86 eV. The lowest hops that this calculation left to the potential are one in which 3 atoms move together, by 1.03, 1.03 and 0.94 Å, with its top at 0.15 eV; one in which 3 atoms move together, by 2.52, 1.17 and 1.03 Å, at 0.83 eV; one in which the interstitial only turns in place, 2 atoms moving by 1.62 and 1.30 Å, at 1.34 eV. Those with no finished band include one in which 3 atoms move, by 2.11, 1.17 and 1.03 Å, whose roughly relaxed middle lies at 1.12 eV.", "HSE06's barrier was sought only for the easiest path. In the semilocal functional, the easiest path takes 1.26 eV, and joining hops into one network in all three directions takes 1.26 eV, by a calculation that rests partly on structures which only the potential relaxed.", "The potential's own barrier has no value, since the potential by itself can be far off for these elements. Taken as they stand, its energies give 0.86 eV in this supercell.", "No second potential knows these elements, so none checks the first.", "The remaining notes are on the crystal's structure and ground state.", "The magnetic order is undecided, since the lowest states are too close to rank with confidence.", "The gap depends on the order: in r²SCAN and on the same k-points, another state, with opposed spins and no net moment, has a gap that is 0.08 eV wider."]}, "run_times": {"this_property": ["PBEsol+U single point (10 atoms, 16 k-points, spin-polarised): 14 s on 4 vCPUs (Intel Xeon).", "HSE06 single point, 2 runs (10 atoms, 4×4×4 k-mesh, spin-polarised): 31 to 43 s each on 16 vCPUs (Intel Xeon).", "HSE06 single point, 17 runs (81 atoms, 1 k-point, spin-polarised, charged cell): 59 s to 4.2 min each on 32 vCPUs, summing to 40 min.", "r²SCAN single point (10 atoms, 4×4×4 k-mesh, spin-polarised): 18 s on 4 vCPUs (Intel Xeon).", "r²SCAN single point, 27 runs (81 atoms, 1 k-point, spin-polarised, charged cell): 73 s to 14 min each on 16 vCPUs, summing to 81 min.", "The learned potential PET-MAD, relaxations and nudged elastic bands for an interstitial's hops (81 atoms, at least 6 paths, minima and saddles relaxed again with 321 atoms): 18 min on 16 vCPUs (AMD EPYC).", "The learned potential PET-MAD, finite-difference Hessian to precondition DFT's steps, 4 runs (81 atoms): 54 s to 1.7 min each on 4 vCPUs (AMD EPYC), summing to 5.5 min.", "Together these used 48 vCPU-hours."]}}